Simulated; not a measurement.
{"material": "amorphous Ni₅₀B₂₅W₁₇Ta₈", "nominal_atomic_percent": {"B": 25.0, "Ni": 50.0, "Ta": 8.0, "W": 17.0}, "how_its_cells_were_made": "The learned potential PET-MAD-S 1.6 cooled 6 melts of about 100 atoms (starting temperature 4200 to 4500 K) at 120 K/ps, with its pressure corrected to DFT's, to 45% of their starting temperature, and then to 300 K in a few ps. VASP, in r²SCAN at one k-point, without spin, then relaxed each glass's atoms and volume at 0 K. So fast a quench leaves more disorder than a real glass has, and the composition may really crystallise or unmix.", "cell": "Number 2 of 6. One cell's values scatter about the glass's.", "atoms_in_the_cell": {"B": 26, "Ni": 51, "Ta": 8, "W": 17}, "structure": {"method": "A learned potential's quench, relaxed in r²SCAN by VASP.", "cubic_cell_side_angstrom": 10.318, "positions_angstrom": {"B": [[3.27, 1.14, 4.98], [9.94, 3.43, 9.43], [9.63, 6.35, 6.48], [6.87, 8.77, 0.75], [5.69, 9.66, 6.08], [5.23, 4.21, 9.12], [3.43, 7.65, 7.54], [6.09, 1.12, 6.11], [0.66, 9.89, 9.58], [0.21, 8.76, 2.61], [9.97, 3.2, 4.42], [4.29, 2.84, 8.65], [3.82, 8.14, 9.35], [9.53, 0.45, 10.21], [3.04, 0.57, 1.12], [1.78, 4.33, 6.43], [0.84, 9.17, 6.47], [3.1, 6.37, 3.11], [6.23, 1.36, 3.03], [8.87, 4.91, 7.02], [2.57, 5.0, 9.4], [0.33, 2.1, 3.04], [1.79, 1.45, 7.73], [3.96, 9.66, 1.81], [4.97, 4.28, 3.97], [0.21, 6.94, 10.14]], "Ni": [[4.46, 6.28, 4.54], [1.63, 7.61, 3.5], [5.9, 2.27, 9.91], [9.69, 5.13, 0.28], [5.83, 4.85, 5.8], [0.14, 8.18, 8.6], [9.92, 1.29, 4.88], [8.38, 5.14, 2.35], [3.99, 8.21, 3.15], [4.35, 6.06, 9.71], [8.3, 8.74, 2.64], [3.07, 4.35, 2.96], [2.18, 2.39, 1.94], [4.76, 5.69, 2.09], [9.88, 8.99, 0.69], [4.09, 2.36, 3.57], [7.82, 3.3, 0.71], [10.3, 6.9, 1.85], [0.16, 4.95, 5.36], [1.61, 0.62, 6.0], [9.94, 2.44, 1.08], [4.81, 9.14, 7.76], [8.01, 9.41, 9.38], [2.35, 3.3, 8.11], [1.41, 3.74, 0.1], [6.19, 2.59, 4.73], [5.02, 0.3, 4.47], [7.58, 6.48, 6.03], [7.22, 8.78, 7.08], [6.52, 0.51, 7.97], [4.7, 7.89, 0.87], [6.3, 5.54, 8.07], [5.98, 3.51, 2.38], [9.68, 0.34, 2.62], [2.34, 5.54, 4.84], [6.63, 5.62, 3.77], [4.83, 1.43, 1.57], [5.9, 9.6, 2.41], [9.33, 8.26, 6.33], [0.18, 9.28, 4.55], [6.58, 7.25, 2.13], [0.62, 1.67, 9.24], [8.27, 4.28, 8.77], [6.19, 7.76, 9.28], [2.18, 6.97, 9.0], [5.32, 7.2, 6.67], [1.05, 0.59, 0.96], [3.07, 1.59, 9.73], [8.01, 1.81, 6.32], [3.89, 3.53, 5.68], [8.28, 7.25, 0.55]], "Ta": [[5.02, 10.11, 10.01], [8.38, 6.87, 8.46], [3.33, 8.85, 5.48], [2.14, 0.1, 3.27], [7.7, 0.01, 4.54], [6.64, 5.35, 0.33], [3.74, 5.35, 7.32], [9.22, 6.95, 4.09]], "W": [[10.25, 2.84, 6.95], [6.24, 8.07, 4.5], [2.19, 5.97, 1.1], [8.11, 4.14, 5.12], [4.0, 3.75, 0.58], [1.44, 7.08, 6.47], [4.01, 1.21, 7.1], [0.46, 4.43, 2.69], [2.32, 9.55, 8.19], [9.72, 0.17, 7.51], [8.28, 2.51, 3.06], [0.53, 5.23, 8.23], [2.2, 8.69, 0.67], [6.15, 3.05, 7.42], [7.58, 0.72, 1.14], [1.78, 2.85, 4.67], [8.3, 1.82, 9.02]]}}, "density": {"method": "The volume that VASP's r²SCAN gave after the learned potential's quench.", "known_error": "Against 31 measured amorphous metals it was 3% high on average, and its root-mean-square error in a change was 9%.", "g_per_cm3": 11.9}, "resistivity": {"method": "Calculated by the Kubo–Greenwood formula, in r²SCAN without spin, by our plane-wave PAW DFT code, at 500 eV on a shifted 3×3×3 mesh. The formula's delta function is broadened to a half-width of 0.1 eV at 1/e of its height. The conductivity is averaged over the axes. The structure is VASP's relaxed one, with no thermal motion, so the temperature enters only by the Fermi function. Spin–orbit coupling, localisation beyond the cell, and a real sample's impurities, voids and surfaces are left out.", "known_error": "It narrowly missed our bar on 93 measured amorphous metals with under 40% of Mn, Fe and Co. It was about 10% low on average, and the root-mean-square error of the logarithm was 26% (32% among films), against 53% for one constant. By a split made afterwards, the 71 that are based on transition metals give 21% against 28%, with 83% of clearly different pairs in the right order, where our bar is 85%. All ten that measure over 300 µΩ cm came out at 0.4 to 0.7 of that. Only one of the 93 held nitrogen, and none was a boride or phosphide of an early transition metal.", "at_300_k_microohm_cm": 158.0, "at_other_broadenings_microohm_cm": {"0.05 eV": 165.0, "0.2 eV": 159.0, "0.4 eV": 157.0}, "notes_on_the_results": {"cautions": ["Among the checked alloys that were calculated at 100 to 200 µΩ cm, one constant did as well as this method (22%), so a small difference from another such alloy may not be real."]}}, "density_of_states": {"method": "Our sums over the same levels, in r²SCAN without spin, by our plane-wave PAW DFT code, each broadened by exp(−x²/s²) with s = 0.15 eV, and counting both spins.", "known_error": "It wasn't checked against measurements. A measured Sommerfeld coefficient is larger than the bare one, by the electrons' coupling to vibrations and spins.", "at_the_fermi_level_per_ev_and_atom": 0.63}, "run_times": ["r²SCAN ground state and Kubo–Greenwood sums in our DFT code (102 atoms): 161 s on 16 vCPUs (AMD EPYC)."]}